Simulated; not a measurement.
{"series": "Responses to fields and strains: Hf0.5Zr0.5O2 with 2 uncompensated anion vacancies, in a cell of 32 formula units, as a (111) film", "what_changes": "the strain", "about": "These values are gathered from the members' own records, and the series may have further members that aren't given here. A pair of members is compared in the methods that have both. The methods disagree on it if two put it in opposite orders, each by more than any stated margin, and it's otherwise too close to tell if one is within that margin. Signs are counted likewise. A percentage is null where the mean size is within the margin. Agreement between methods doesn't show that they're right.", "quantities": [{"quantity": "the polar phase's static permittivity normal to the film", "methods_and_checks": ["DFT, for one domain at 0 K, from structures that the learned potential PET-MAD proposed. Each functional has its own relaxations. Against measurements, the static permittivity of stress-free cells in r²SCAN+rVV10 had errors of −31 to +145% (8 values) in HfO2 and its alloys and −11 to +27% (6 values) in ZrO2 and its alloys."], "members": [{"member": "-2%", "r²SCAN+rVV10": 23.0, "r²SCAN": 23.7, "PBEsol": 24.3, "LDA": 22.8}, {"member": "0%", "r²SCAN+rVV10": 22.9, "r²SCAN": 23.6, "PBEsol": 24.2, "LDA": 22.7}, {"member": "2%", "r²SCAN+rVV10": 23.6, "r²SCAN": 24.5, "PBEsol": 24.9, "LDA": 23.4}], "agreement": {"margin": 0.2, "all methods": {"on_each_member's_sign": {"agree": 3, "disagree": 0}, "on_each_pair's_order": {"agree": 2, "disagree": 0, "too_close_to_tell": 1}}, "r²SCAN against r²SCAN+rVV10": {"on_each_member's_sign": {"agree": 3, "disagree": 0}, "on_each_pair's_order": {"agree": 2, "disagree": 0, "too_close_to_tell": 1}, "mean_difference": 0.767, "mean_absolute_difference_as_percent_of_the_mean_size": 3.3, "mean_absolute_difference_in_changes_between_members_as_percent_of_their_mean_size": 28.6}, "PBEsol against r²SCAN+rVV10": {"on_each_member's_sign": {"agree": 3, "disagree": 0}, "on_each_pair's_order": {"agree": 2, "disagree": 0, "too_close_to_tell": 1}, "mean_difference": 1.3, "mean_absolute_difference_as_percent_of_the_mean_size": 5.6, "mean_absolute_difference_in_changes_between_members_as_percent_of_their_mean_size": 0.0}, "LDA against r²SCAN+rVV10": {"on_each_member's_sign": {"agree": 3, "disagree": 0}, "on_each_pair's_order": {"agree": 2, "disagree": 0, "too_close_to_tell": 1}, "mean_difference": -0.2, "mean_absolute_difference_as_percent_of_the_mean_size": 0.9, "mean_absolute_difference_in_changes_between_members_as_percent_of_their_mean_size": 0.0}}}, {"quantity": "the polar phase's e33, in C/m²", "methods_and_checks": ["DFT, for one domain at 0 K, from structures that the learned potential PET-MAD proposed. Each functional has its own relaxations. Signs are for an axis along the polarisation, as counted from the fluorite structure. This quantity wasn't checked against measurements in HfO2 or ZrO2."], "members": [{"member": "-2%", "r²SCAN+rVV10": -2.4, "r²SCAN": -2.12, "PBEsol": -2.27, "LDA": -2.59}, {"member": "0%", "r²SCAN+rVV10": -1.85, "r²SCAN": -1.67, "PBEsol": -1.77, "LDA": -1.98}, {"member": "2%", "r²SCAN+rVV10": -1.75, "r²SCAN": -1.7, "PBEsol": -1.68, "LDA": -1.76}], "agreement": {"margin": 0.015, "all methods": {"on_each_member's_sign": {"agree": 3, "disagree": 0}, "on_each_pair's_order": {"agree": 2, "disagree": 1}}, "r²SCAN against r²SCAN+rVV10": {"on_each_member's_sign": {"agree": 3, "disagree": 0}, "on_each_pair's_order": {"agree": 2, "disagree": 1}, "mean_difference": 0.17, "mean_absolute_difference_as_percent_of_the_mean_size": 8.5, "mean_absolute_difference_in_changes_between_members_as_percent_of_their_mean_size": 35.4}, "PBEsol against r²SCAN+rVV10": {"on_each_member's_sign": {"agree": 3, "disagree": 0}, "on_each_pair's_order": {"agree": 3, "disagree": 0}, "mean_difference": 0.0933, "mean_absolute_difference_as_percent_of_the_mean_size": 4.7, "mean_absolute_difference_in_changes_between_members_as_percent_of_their_mean_size": 9.2}, "LDA against r²SCAN+rVV10": {"on_each_member's_sign": {"agree": 3, "disagree": 0}, "on_each_pair's_order": {"agree": 3, "disagree": 0}, "mean_difference": -0.11, "mean_absolute_difference_as_percent_of_the_mean_size": 5.5, "mean_absolute_difference_in_changes_between_members_as_percent_of_their_mean_size": 27.7}}}, {"quantity": "the polar phase's d33 with its plane clamped, in pm/V", "methods_and_checks": ["DFT, for one domain at 0 K, from structures that the learned potential PET-MAD proposed. Each functional has its own relaxations. Signs are for an axis along the polarisation, as counted from the fluorite structure. This quantity wasn't checked against measurements in HfO2 or ZrO2."], "members": [{"member": "-2%", "r²SCAN+rVV10": -3.81, "r²SCAN": -3.95, "PBEsol": -3.65, "LDA": -3.48}, {"member": "0%", "r²SCAN+rVV10": -2.65, "r²SCAN": -2.76, "PBEsol": -2.48, "LDA": -2.29}, {"member": "2%", "r²SCAN+rVV10": -1.68, "r²SCAN": -1.83, "PBEsol": -1.44, "LDA": -1.19}], "agreement": {"margin": 0.05, "all methods": {"on_each_member's_sign": {"agree": 3, "disagree": 0}, "on_each_pair's_order": {"agree": 3, "disagree": 0}}, "r²SCAN against r²SCAN+rVV10": {"on_each_member's_sign": {"agree": 3, "disagree": 0}, "on_each_pair's_order": {"agree": 3, "disagree": 0}, "mean_difference": -0.133, "mean_absolute_difference_as_percent_of_the_mean_size": 4.9, "mean_absolute_difference_in_changes_between_members_as_percent_of_their_mean_size": 1.9}, "PBEsol against r²SCAN+rVV10": {"on_each_member's_sign": {"agree": 3, "disagree": 0}, "on_each_pair's_order": {"agree": 3, "disagree": 0}, "mean_difference": 0.19, "mean_absolute_difference_as_percent_of_the_mean_size": 7.0, "mean_absolute_difference_in_changes_between_members_as_percent_of_their_mean_size": 3.8}, "LDA against r²SCAN+rVV10": {"on_each_member's_sign": {"agree": 3, "disagree": 0}, "on_each_pair's_order": {"agree": 3, "disagree": 0}, "mean_difference": 0.393, "mean_absolute_difference_as_percent_of_the_mean_size": 14.5, "mean_absolute_difference_in_changes_between_members_as_percent_of_their_mean_size": 7.5}}}, {"quantity": "the tetragonal phase's static permittivity normal to the film, with its fourfold axis at about 55° to the film's normal", "methods_and_checks": ["DFT, for one domain at 0 K, from structures that the learned potential PET-MAD proposed. Each functional has its own relaxations. Against measurements, the static permittivity of stress-free cells in r²SCAN+rVV10 had errors of −31 to +145% (8 values) in HfO2 and its alloys and −11 to +27% (6 values) in ZrO2 and its alloys."], "members": [{"member": "-2%", "note": "In r²SCAN+rVV10, r²SCAN and PBEsol the tetragonal cell has distorted with the cell's own period, and only 4 to 75% of the Hf and Zr that could have eight bonds keep them. That can halve its permittivity. The other methods are in a less distorted form. The tetragonal phase's ions don't respond linearly to fields of ±1 MV/cm in r²SCAN+rVV10, so its linear values may hold only for much smaller ones. The tetragonal phase's atoms moved further after its cell was relaxed, which leaves a stress of 1.1 GPa in r²SCAN+rVV10 and 1.7 GPa in PBEsol.", "r²SCAN+rVV10": 52.7, "r²SCAN": 23.9, "PBEsol": 45.0, "LDA": 95.2}, {"member": "0%", "r²SCAN+rVV10": 66.8, "r²SCAN": 85.6, "PBEsol": 70.0, "LDA": 50.6}, {"member": "2%", "note": "In every method the tetragonal cell has distorted with the cell's own period, and only 29 to 46% of the Hf and Zr that could have eight bonds keep them. That can halve its permittivity. The tetragonal phase's atoms moved further after its cell was relaxed, which leaves a stress of 0.4 GPa in PBEsol.", "r²SCAN+rVV10": 35.6, "r²SCAN": 31.8, "PBEsol": 30.0, "LDA": 36.0}], "agreement": {"margin": 0.5, "all methods": {"on_each_member's_sign": {"agree": 3, "disagree": 0}, "on_each_pair's_order": {"agree": 1, "disagree": 2}}, "r²SCAN against r²SCAN+rVV10": {"on_each_member's_sign": {"agree": 3, "disagree": 0}, "on_each_pair's_order": {"agree": 2, "disagree": 1}, "mean_difference": -4.6, "mean_absolute_difference_as_percent_of_the_mean_size": 33.1, "mean_absolute_difference_in_changes_between_members_as_percent_of_their_mean_size": 152.6}, "PBEsol against r²SCAN+rVV10": {"on_each_member's_sign": {"agree": 3, "disagree": 0}, "on_each_pair's_order": {"agree": 3, "disagree": 0}, "mean_difference": -3.37, "mean_absolute_difference_as_percent_of_the_mean_size": 10.6, "mean_absolute_difference_in_changes_between_members_as_percent_of_their_mean_size": 34.9}, "LDA against r²SCAN+rVV10": {"on_each_member's_sign": {"agree": 3, "disagree": 0}, "on_each_pair's_order": {"agree": 2, "disagree": 1}, "mean_difference": 8.9, "mean_absolute_difference_as_percent_of_the_mean_size": 38.1, "mean_absolute_difference_in_changes_between_members_as_percent_of_their_mean_size": 188.1}}}]}